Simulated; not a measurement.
{"formula": "Sr5Sn2As6", "space_group": "Pbam", "property": "vacancy", "of": {"defect": "As vacancy", "site": ["As", "4h", 0.0768, 0.397, 0.5], "charge": 0}, "method": {"name": "r²SCAN+rVV10 supercell, relaxed in a fixed cell", "program": "dft", "known_error": "In 25 pure metals the vacancy's energy was 0.3 eV from the measured one on average and up to 1.1 eV off, and five vacancies other than O's in compounds with a gap were 0.2 to 1.1 eV too low; no alloy or metallic compound was checked, and of magnetic compounds only two oxides, whose O vacancies were 0.3 and 0.9 eV too high."}, "notes": ["It is in a supercell of 78 atoms that repeats every 12.5 Å.", "In the compound the chemical potential of As is at most its element's, and wherever it is lower, the vacancy costs less by as much.", "This functional tends to spread electrons that may really be localised, with a distortion and a deep level, and no starting structure was made to localise a single one.", "Only the neutral defect was calculated, though in a crystal with a gap a charged one may cost less.", "An element's sites are numbered in the order in which the structure lists them.", "The values leave out spin–orbit coupling."], "caution": "Some of these results are doubtful; see the notes after them.", "values": {"formation_energy_with_its_atom_put_in_its_element_eV": 1.23, "the_same_with_no_atom_moved_eV": 1.74, "element_as": "grey As (space group R-3m)", "change_of_net_moment_muB": null}, "structure": {"cell": {"a": 12.466, "b": 14.123, "c": 4.248}, "sites": [["Sr", "2a", 0, 0, 0], ["Sr", "4g", 0.1213, 0.2417, 0], ["Sr", "4g", 0.1293, 0.5681, 0], ["Sn", "4h", 0.2143, 0.8955, 0.5], ["As", "4g", 0.1315, 0.8039, 0], ["As", "4h", 0.0768, 0.397, 0.5], ["As", "4h", 0.1702, 0.0774, 0.5]], "relaxed_in": "r²SCAN+rVV10", "starting_structure": "a measured one from the Crystallography Open Database"}, "ground_state": {"method": "r²SCAN+rVV10", "program": "dft", "energy_above_hull_meV_per_atom": 0, "magnetic_order": "none"}, "notes_on_the_results": {"notes": ["Of the sites that DFT relaxed, the cheapest is As2.", "Relaxing moves the nearest atoms: 1 Sn by 0.30 Å inwards; 2 Sr by 0.08 Å outwards.", "It has no moment in this cell, where both spins share an odd number of electrons equally, though a lone vacancy would have at least one unpaired. The crystal's gap in r²SCAN+rVV10 is 0.39 eV, and the vacancy leaves 1.0 electrons in the conduction band or near it. Electrons or holes crowd the band of so small a cell, and an estimate of that, 0.24 eV, has been taken off the energy. Even so, the vacancy's energy can lie 0.5 eV from a lone one's.", "A learned potential (PET-OMat) gave DFT its first guesses, and found no other low minimum by pushing the atoms around this vacancy. From the undistorted crystal, DFT reached the same energy. Also relaxed: As1, 0.43 eV higher (its largest move is Sn's 0.18 Å and its highest filled level lies about 0.2 eV above the valence band); As3, 0.64 eV higher (its largest move is Sn's 0.34 Å and its highest filled level lies about 0.5 eV above the valence band).", "The remaining notes are on the crystal's structure and ground state.", "In r²SCAN+rVV10, a gap as narrow as this crystal's is often half the real one, or less."]}, "run_times": {"this_property": ["The learned potential PET-OMat, relaxations of a supercell with a vacancy (77 atoms, 3 defect positions): 57 s on 16 vCPUs (Intel Xeon).", "r²SCAN+rVV10 relaxation in a fixed cell, 6 runs (4 k-points): from 57 s (77 atoms, 4 steps) to 1.9 min (77 atoms, 6 steps) on 16 vCPUs (Intel Xeon), summing to 7.5 min.", "r²SCAN+rVV10 single point, 14 runs (77 atoms): from 45 s (4 k-points) to 3.8 min (3×3×3 k-mesh) on 16 vCPUs (Intel Xeon), summing to 25 min.", "r²SCAN+rVV10 single point (26 atoms, 12 k-points): 41 s on 4 vCPUs (Intel Xeon).", "Together these used 9.0 vCPU-hours.", "Its runs, timed or not, include those on the perfect crystal, but not any shared ones behind its element's energy."]}}